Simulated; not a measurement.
{"title": "The residual resistivity of Zr4Al3 (space group P6/mmm) with a long-range order of 0.75", "composition, at.%": {"Zr": 57.1, "Al": 42.9}, "the perfect crystal": "Zr4Al3 (space group P6/mmm), P6/mmm (191)", "series": ["The residual resistivity of Zr4Al3 (space group P6/mmm) as it loses its order", "The residual resistivity of aluminides with a long-range order of about 0.75"], "method": "The Kubo–Greenwood formula, summed by our own script on the levels and velocities of plane-wave PAW DFT in VASP 6.6.1, in r²SCAN, PBEsol and LDA, all on structures that PBEsol relaxed at 400 eV on 2×2×2 k-points. Each method has one self-consistent run on each cell, on 8 other inequivalent k-points, at 400 eV, with a Gaussian smearing of 0.1 eV and the PBE PAW datasets Al and Zr_sv. The runs have no spin, and no moments were tried. A periodic cell conducts perfectly by itself, so each one's conductivity, as a mean over directions, was summed with an added scattering rate η of 0.1 to 0.5 eV (a Lorentzian's half width), and fitted to 1/(ρ + aη) + cη. The result is the cells' mean ρ, and the extrapolation is our own. The atoms are at rest, so it leaves out phonons, as well as grain boundaries, surfaces, spin–orbit coupling and localisation beyond the cell.", "structures found by": "Three supercells of different shapes each had 120 Zr and 90 Al sites. In each, 13 random atoms of each element swapped places. The long-range order is 1 less the shares of each element's sites that hold the other, so that 0 is random. Each cell was shaken and relaxed on the learned potential PET-MAD, and PBEsol then relaxed its atoms and its cell. The disorder is frozen in, and wasn't annealed. We didn't calculate whether the crystal would hold so much, or would hold it in this form, so a real film may instead have other defects, clusters or a second phase.", "our tests": "We compared about 680 of our results with about 3 defects for each 100 sites, in PBEsol, with the dilute limit by another method and program, which they needn't match exactly. In hosts with ample carriers, about 530 defects with no spin gave a median of 0.99 times that limit, with four fifths between 0.78 and 1.22 times, and all between 0.3 and 2.5. Another 70 weak scatterers, whose limit is under 5 µΩ·cm, gave 0.8 to 2.3 times, and 34 that were run with spin 0.2 to 1.9. In semimetals and other hosts with few carriers, 46 gave 0.1 to 3.3 times. That leaves out the cases that we call unresolved and ten whose guests lay in another place, and no larger amount was compared. The functionals share these errors, so their spread is no bound on them.", "lab check": "This method narrowly passed its lab check on crystals. r²SCAN (or PBEsol, for three with moments) was off by a factor of 1.32 on average, where our limit for passing is 1.35, against the measured residual resistivities of 21 crystals with 2 to 26% of vacancies or solutes. It gave 0.6 to 1.3 times the measured value, but 3.5 times for one nitride whose perfect crystal is unstable. It put in the right order all ten pairs that differ only in amount, and whose measured values differ by over 20%. None had interstitials or exchanged atoms, and none was of NiAl, TiN, Ru, Mo, Rh or Ir.", "results": {"r²SCAN": {"the residual resistivity, in µΩ·cm": 160, "the same from each cell alone, µΩ·cm": [157, 161, 163], "the same from η of 0.2 to 0.6 eV, µΩ·cm": 158, "the same for the perfect crystal, which should give zero, µΩ·cm": 4.9, "states at the Fermi level, per eV and atom": 0.68, "the perfect crystal's states there": 0.46, "energy over the perfect crystal, eV per atom": 0.154}, "PBEsol": {"the residual resistivity, in µΩ·cm": 150, "the same from each cell alone, µΩ·cm": [148, 150, 152], "the same from η of 0.2 to 0.6 eV, µΩ·cm": 149, "the same for the perfect crystal, which should give zero, µΩ·cm": 5.9, "states at the Fermi level, per eV and atom": 0.75, "the perfect crystal's states there": 0.54, "energy over the perfect crystal, eV per atom": 0.138}, "LDA": {"the residual resistivity, in µΩ·cm": 148, "the same from each cell alone, µΩ·cm": [146, 148, 149], "the same from η of 0.2 to 0.6 eV, µΩ·cm": 147, "the same for the perfect crystal, which should give zero, µΩ·cm": 5.9, "states at the Fermi level, per eV and atom": 0.76, "the perfect crystal's states there": 0.55, "energy over the perfect crystal, eV per atom": 0.137}}, "the methods' range, as % of their mean": 8, "the relaxed cells, in PBEsol": {"density, g/cm³": 5.43, "the perfect crystal's density, g/cm³": 5.49, "swelling over the perfect crystal with as many sites, % by volume (unsure by 0.5 points or more)": 1.1, "the largest principal strain of any cell against the perfect crystal, at equal volumes, % (unsure by up to 2 points)": 0.7, "rms move of the atoms from their sites, Å": 0.15, "shortest and typical distance from an atom of the first element to the nearest of the second, Å": {"Al–Al": [2.55, 2.66], "Al–Zr": [2.62, 2.89], "Zr–Zr": [2.53, 2.91]}}, "the first cell": {"vectors, Å": [[-13.514, 4.687, -0.028], [2.66, 4.661, -16.113], [-8.12, -14.063, -5.418]], "atoms, Å": [["Al", -13.54, -1.59, -18.88], ["Al", -17.57, -7.0, -5.48], ["Al", -13.53, -9.36, -5.41], ["Al", -14.85, -7.04, -5.45], ["Al", -8.26, -7.95, -8.44], ["Al", -12.22, -7.05, -10.87], ["Al", -8.15, -9.41, -10.91], ["Al", -9.53, -7.07, -10.92], ["Al", -12.15, -7.09, -5.39], ["Al", -13.63, -4.79, -14.77], ["Al", -15.03, -2.38, -16.14], ["Al", -10.8, -4.79, -16.27], ["Al", -13.67, -4.66, -6.85], ["Al", -14.93, -2.35, -10.76], ["Al", -10.88, -4.75, -10.84], ["Al", -12.26, -2.38, -10.75], ["Al", -14.9, -2.33, -5.42], ["Al", -12.22, -2.26, -5.35], ["Al", -6.81, -7.08, -16.17], ["Al", -16.3, -4.7, -16.16], ["Al", -4.12, -7.07, -16.15], ["Al", -18.77, -4.79, -9.4], ["Al", -6.82, -7.07, -10.85], ["Al", -16.25, -4.69, -10.81], ["Al", -4.13, -7.06, -10.75], ["Al", -6.57, -7.02, -5.06], ["Al", -16.21, -4.67, -5.43], ["Al", -17.54, -2.36, -5.4], ["Al", -9.51, -2.45, -16.22], ["Al", -5.46, -4.73, -16.14], ["Al", -6.8, -2.41, -16.17], ["Al", -7.95, -4.26, -6.73], ["Al", -5.49, -4.75, -10.71], ["Al", -6.74, -2.38, -10.73], ["Al", -9.46, -2.27, -5.27], ["Al", -5.39, -4.69, -5.34], ["Al", -6.72, -2.35, -5.26], ["Al", -12.23, 2.31, -16.16], ["Al", -8.06, -0.01, -10.73], ["Al", -9.38, 2.27, -10.62], ["Al", -12.18, 2.35, -5.41], ["Al", -8.19, -0.06, -5.29], ["Al", -9.48, 2.36, -5.36], ["Al", -4.1, -2.43, -16.12], ["Al", -13.61, -0.01, -16.08], ["Al", -14.87, 2.28, -16.11], ["Al", -2.72, -4.69, -6.74], ["Al", -4.1, -2.39, -10.74], ["Al", -13.59, -0.03, -10.74], ["Al", -1.44, -2.39, -10.71], ["Al", -16.22, -0.02, -4.02], ["Al", -4.03, -2.41, -5.38], ["Al", -13.54, 0.01, -5.42], ["Al", -14.85, 2.34, -5.43], ["Al", -5.32, 3.05, -13.41], ["Al", -6.72, 2.38, -16.18], ["Al", -4.07, 2.39, -16.17], ["Al", -5.38, -0.22, -6.74], ["Al", -6.75, 2.28, -10.65], ["Al", -2.76, -0.03, -10.74], ["Al", -4.06, 2.31, -10.71], ["Al", -2.7, 1.56, -2.66], ["Al", -2.63, -0.11, -5.42], ["Al", -8.05, 4.62, -12.09], ["Al", -16.26, -6.12, -18.71], ["Al", -9.59, 7.06, -16.36], ["Al", -5.43, 4.7, -16.19], ["Al", -17.6, -6.98, -16.1], ["Al", -5.43, 4.66, -10.69], ["Al", -14.9, -7.05, -16.11], ["Al", -17.59, -7.03, -10.86], ["Al", -13.55, -9.35, -10.8], ["Al", -14.9, -7.02, -10.82], ["Al", -1.34, 2.37, -16.11], ["Al", -10.85, 4.7, -16.2], ["Al", 1.33, 2.36, -16.13], ["Al", -1.4, 2.35, -10.75], ["Al", 1.32, 2.37, -10.74], ["Al", -1.32, 2.33, -5.46], ["Al", -10.83, 4.71, -5.41], ["Al", -6.79, -11.72, -10.86], ["Al", -9.45, -11.68, -5.34], ["Al", -18.96, -9.25, -5.63], ["Al", -6.75, -11.66, -5.4], ["Al", -14.88, -11.69, -5.45], ["Al", -0.02, 4.68, -16.05], ["Al", -12.2, -11.7, -5.35], ["Al", -12.22, -7.11, -16.23], ["Al", -8.15, -9.4, -16.19], ["Al", -9.52, -7.09, -16.22], ["Zr", -13.57, -4.63, -20.15], ["Zr", -13.65, -4.82, -17.53], ["Zr", -10.89, -3.17, -18.88], ["Zr", -10.79, -9.39, -9.47], ["Zr", -10.9, -9.45, -6.87], ["Zr", -10.98, -6.34, -8.29], ["Zr", -8.16, -4.72, -20.15], ["Zr", -8.12, -4.78, -17.59], ["Zr", -8.13, -1.61, -18.96], ["Zr", -5.41, -3.18, -18.84], ["Zr", -8.1, -9.22, -5.65], ["Zr", -9.23, -6.79, -5.93], ["Zr", -13.57, -4.69, -12.15], ["Zr", -13.6, -1.59, -13.43], ["Zr", -10.85, -3.15, -13.43], ["Zr", -12.3, -2.5, -16.09], ["Zr", -13.6, -4.73, -9.47], ["Zr", -13.62, -1.58, -8.05], ["Zr", -10.84, -3.1, -8.17], ["Zr", -13.58, -4.68, -4.08], ["Zr", -10.98, -0.13, -17.61], ["Zr", -13.63, -1.5, -2.78], ["Zr", -10.85, -3.17, -2.82], ["Zr", -10.86, -4.63, -5.67], ["Zr", -5.45, -9.37, -14.74], ["Zr", -18.94, -4.69, -12.16], ["Zr", -5.47, -6.28, -13.46], ["Zr", -16.28, -3.16, -13.45], ["Zr", -18.83, -4.67, -6.75], ["Zr", -5.64, -6.33, -7.95], ["Zr", -16.29, -3.08, -8.08], ["Zr", -18.8, -4.73, -3.95], ["Zr", -16.26, -0.06, -17.53], ["Zr", -5.28, -6.22, -2.63], ["Zr", -13.53, 1.53, -18.86], ["Zr", -8.16, -4.76, -14.78], ["Zr", -8.14, -4.72, -12.2], ["Zr", -8.1, -1.57, -13.43], ["Zr", -5.45, -3.18, -13.43], ["Zr", -8.2, -4.92, -9.32], ["Zr", -8.06, -1.55, -8.0], ["Zr", -5.41, -3.18, -8.01], ["Zr", -9.49, -2.39, -10.73], ["Zr", -8.12, -4.69, -3.99], ["Zr", -5.39, -0.02, -17.54], ["Zr", -8.04, -1.54, -2.68], ["Zr", -5.32, -3.12, -2.71], ["Zr", -10.94, -0.08, -14.73], ["Zr", -10.81, -0.01, -12.11], ["Zr", -10.73, 3.13, -13.54], ["Zr", -8.03, 1.62, -13.4], ["Zr", -8.19, 0.0, -16.13], ["Zr", -9.47, 2.27, -16.22], ["Zr", -10.85, -0.05, -9.3], ["Zr", -10.82, -0.02, -6.74], ["Zr", -10.82, 3.11, -8.06], ["Zr", -8.1, 1.53, -8.02], ["Zr", -12.16, 2.4, -10.82], ["Zr", -10.89, 0.06, -3.98], ["Zr", -10.79, 0.1, -1.45], ["Zr", -10.85, 3.18, -2.73], ["Zr", -8.11, 1.59, -2.69], ["Zr", -2.77, -4.76, -14.71], ["Zr", -2.77, -4.7, -12.18], ["Zr", -2.74, -1.61, -13.4], ["Zr", -13.57, 1.51, -13.43], ["Zr", -2.83, -4.78, -9.39], ["Zr", -2.75, -1.65, -8.05], ["Zr", -13.6, 1.5, -8.05], ["Zr", -13.54, 4.69, -17.46], ["Zr", -2.69, -1.54, -2.73], ["Zr", -13.62, 1.58, -2.79], ["Zr", -5.46, 0.01, -14.71], ["Zr", -5.4, 0.05, -12.13], ["Zr", -2.71, 1.55, -13.41], ["Zr", -2.75, -0.02, -16.06], ["Zr", -5.38, -0.04, -9.38], ["Zr", -5.43, 3.14, -8.16], ["Zr", -2.7, 1.49, -8.07], ["Zr", -5.35, -0.12, -3.93], ["Zr", -5.33, 0.06, -1.36], ["Zr", -13.51, -10.91, -8.11], ["Zr", -6.68, 2.21, -5.43], ["Zr", -4.11, 2.2, -5.41], ["Zr", -8.11, 4.65, -14.75], ["Zr", -5.55, 6.14, -13.32], ["Zr", -6.89, 7.05, -15.87], ["Zr", -8.06, 4.71, -9.36], ["Zr", -8.14, 4.7, -6.77], ["Zr", -16.24, -6.23, -13.51], ["Zr", -13.55, -7.77, -13.49], ["Zr", -16.28, -9.3, -9.41], ["Zr", -16.21, -9.29, -6.81], ["Zr", -16.23, -6.22, -8.09], ["Zr", -13.55, -7.8, -8.13], ["Zr", -13.43, 4.68, -14.72], ["Zr", -0.13, 0.04, -12.14], ["Zr", 0.02, 3.09, -13.42], ["Zr", -10.73, 6.3, -13.53], ["Zr", -0.11, 0.03, -9.35], ["Zr", -13.52, 4.65, -6.8], ["Zr", -8.15, -10.96, -13.51], ["Zr", -10.84, 6.27, -8.07], ["Zr", -10.76, 4.67, -10.88], ["Zr", 0.01, 0.04, -3.99], ["Zr", -0.1, 0.11, -1.45], ["Zr", -8.12, -10.94, -8.19], ["Zr", -18.96, -7.7, -8.19], ["Zr", -18.9, -4.71, -20.2], ["Zr", -18.93, -4.72, -17.61], ["Zr", -5.4, -6.29, -18.81], ["Zr", -16.21, -3.14, -18.86], ["Zr", -2.74, 4.68, -14.72], ["Zr", -2.82, 4.61, -12.16], ["Zr", -10.93, -6.3, -18.85], ["Zr", -8.17, -7.85, -18.87], ["Zr", -10.85, -9.39, -14.8], ["Zr", -10.86, -9.39, -12.23], ["Zr", -10.91, -6.26, -13.57], ["Zr", -8.17, -7.84, -13.49]]}, "run_times": ["relaxations with the learned potential PET-MAD, and not DFT, 4 runs (210 atoms): 410 to 711 s each on 4 vCPUs (Intel Xeon).", "PBEsol relaxation, in VASP, 6 runs (210 atoms): 1,059 to 20,807 s each on 32 vCPUs (AMD EPYC, Intel Xeon).", "r²SCAN single point with optical matrix elements, in VASP, 6 runs (210 atoms): 3,980 to 9,235 s each on 32 vCPUs (AMD EPYC, Intel Xeon).", "PBEsol single point with optical matrix elements, in VASP, 6 runs (210 atoms): 3,060 to 4,433 s each on 32 vCPUs (AMD EPYC).", "LDA single point with optical matrix elements, in VASP, 6 runs (210 atoms): 2,969 to 6,375 s each on 32 vCPUs (AMD EPYC, Intel Xeon)."]}